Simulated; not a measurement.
{"formula": "SrCu2Zn3", "space_group": "Cmcm", "property": "relaxed structure and formation energy", "method": {"name": "r²SCAN", "program": "dft", "known_error": "On alloys and other crystals with few anions or none in our tests, it missed measured formation enthalpies by 0.05 eV per atom and volumes by 1.5% on average. Its competing phases and elements may have used any of our builds. Put on one zero, their energies agreed within 0.13 meV per atom in nine of ten, but about one magnetic run in fifty ended in another state."}, "notes": ["A learned potential took the relaxation's first steps, and DFT finished it. No distortion of lower symmetry was looked for, except any that an order of spins or orbitals brings, so the crystal may be unstable against one.", "The hull is built from a list of measured and predicted phases of these elements, in the same method. Most of those were relaxed by a learned potential and then loosely by DFT, which in a few left the potential's cell as it was.", "In our tests the cohesive energies of 22 transition metals missed by 0.4 eV per atom on average, and a compound carries its elements' errors in proportion.", "The states at the Fermi level are averaged over about 0.1 eV.", "A label such as Zn1 counts that element's sites, in the structure's order.", "The formation energy is relative to fcc Sr (ferromagnetic in r²SCAN, unlike the real metal; the moments lower that metal by about 8 meV per Sr atom), fcc Cu and hcp Zn.", "Our list of phases has no other structure of this formula, so none was compared."], "values": {"formation_energy_eV_per_atom": -0.21, "energy_above_hull_meV_per_atom": 0, "cohesive_energy_eV_per_atom": 2.54, "band_gap_eV": 0.0, "states_at_fermi_level_per_eV_per_atom": 0.38, "unenhanced_sommerfeld_coefficient_mJ_per_K2_per_mol_of_atoms": 0.9, "density_g_per_cm3": 6.45, "volume_Å3_per_atom": 17.63, "magnetic_order": "none", "dimensions_of_bonding": 3, "is_polar": false, "nearest_neighbours_Å": {"Cu–Zn": 2.47, "Sr–Zn": 3.2}, "neighbours": {"Sr": "11 Zn (9 at 3.20 to 3.34 and 2 at 3.80 Å), 8 Cu (4 at 3.49 and 4 at 3.67 Å) and 2 Sr at 3.76 Å", "Cu": "6 Zn (2 at 2.47, 2 at 2.54 and 2 at 2.55 Å), 2 Cu at 2.56 Å and 2 Sr at 3.49 Å", "Zn1": "4 Cu at 2.54 Å, 4 Zn (2 at 2.57 and 2 at 2.79 Å) and 3 Sr (1 at 3.26 and 2 at 3.34 Å)", "Zn2": "4 Cu (2 at 2.47 and 2 at 2.55 Å), 3 Zn (1 at 2.57 and 2 at 2.81 Å) and 4 Sr (1 at 3.20, 2 at 3.27 and 1 at 3.80 Å)"}, "lowest_mixture_of_other_formulas": [{"formula": "SrCu2Zn", "space_group": "R-3m", "share_of_atoms": 0.444, "formation_energy_eV_per_atom": -0.161, "structure_is_from": "OQMD"}, {"formula": "SrCu4Zn9", "space_group": "I4/mcm", "share_of_atoms": 0.389, "formation_energy_eV_per_atom": -0.194, "structure_is_by_analogy": true}, {"formula": "SrZn5", "space_group": "Pnma", "share_of_atoms": 0.167, "formation_energy_eV_per_atom": -0.26, "structure_is_from": "the Materials Project"}], "energy_above_that_mixture_meV_per_atom": -20}, "structure": {"cell": {"a": 10.133, "b": 8.153, "c": 5.121}, "sites": [["Sr", "4c", 0, 0.1688, 0.25], ["Cu", "8e", 0.2906, 0, 0], ["Zn", "4c", 0, 0.5685, 0.25], ["Zn", "8g", 0.1948, 0.77, 0.25]], "relaxed_in": "r²SCAN", "before_relaxation": {"source": "a calculated one from the Alexandria database", "space_group": "Cmcm", "cell": {"a": 10.195, "b": 8.33, "c": 5.182}, "sites": [["Sr", "4c", 0, 0.1678, 0.25], ["Cu", "8e", 0.2873, 0, 0], ["Zn", "4c", 0, 0.5647, 0.25], ["Zn", "8g", 0.1946, 0.7689, 0.25]]}}, "notes_on_the_results": {"notes": ["The relaxed crystal is itself among the listed phases, one from Alexandria.", "No lower state came from starting with parallel spins."]}, "run_times": {"relaxation_and_ground_state": ["The learned potential PET-MAD, first guess at the structure, which DFT may not use (12 atoms): 19 s on 4 vCPUs (Intel Xeon).", "r²SCAN single point, 5 runs (12 atoms): from 13 s (180 k-points, light settings) to 38 s (180 k-points, spin-polarised, light settings) on 4 vCPUs, summing to 2.1 min.", "r²SCAN relaxation, 2 runs (12 atoms, 5 steps): 18 s (192 k-points) and 37 s (448 k-points) on 4 vCPUs (Intel Xeon 6975P-C).", "r²SCAN single point with band energies (12 atoms, 200 k-points, bands at 185 k-points): 60 s on 4 vCPUs (AMD EPYC).", "Together these used 17 vCPU-minutes."]}}